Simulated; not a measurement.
{"formula": "ScMoF6", "space_group": "Fm-3m", "property": "phonon spectrum", "method": {"name": "harmonic phonons by finite displacements in r²SCAN+U", "program": "Our DFT code for the forces and phonopy 4.13 for the interpolation, with our own scripts for the force constants and sums", "known_error": "In our tests of r²SCAN, 11 of 136 crystals with a measured structure had an imaginary mode, and in 7 crystals whose lowest mode was at 20i to 73i cm⁻¹, VASP's lay within 9 cm⁻¹ of it."}, "notes": ["The force constants are from frozen waves at 4 distinct wavevectors, on a superlattice that is at least 11 Å across.", "Its magnetic state has less symmetry than its space group, as has any distortion that comes with it, which can split modes, and where it makes two kinds of one named point, the softer is listed.", "The LO–TO splitting is from Born charges and ε∞ found by perturbation theory in our DFT code with PBEsol+U, on the crystal as relaxed in PBEsol+U, with a U of 4.38 eV on Mo, so the longitudinal modes and the highest frequency are less sure than the rest.", "The optical frequencies at Γ are without the shift of the longitudinal modes.", "The zone's boundary is listed only where a wave doubles the cell.", "The dispersion's lines are in the reciprocal axes of the conventional cell, and run from Γ up to the wave that doubles the primitive cell. A point with * is interpolated, which is least sure for the lowest branches, and can make a real mode imaginary. At ζ = 0 the longitudinal modes have their shift for that direction. The moments make some equivalent directions unlike. Each line is only one of those, and its indices don't say which.", "A negative frequency is an imaginary one.", "The remaining notes are on the crystal's structure and ground state.", "The gap in r²SCAN+U may be too narrow, but a U on Mo or W can also open a gap in a crystal that is really a metal.", "r²SCAN+U can choose the wrong magnetic order, or give one to a crystal that really has none."], "caution": "Some of these results are doubtful; see the notes after them.", "values": {"has_imaginary_modes": true, "most_imaginary_frequency_cm-1": -35, "most_imaginary_at": "Γ", "highest_frequency_cm-1": 669, "optical_frequencies_at_gamma_cm-1": [-35, -34, -34, 164, 164, 165, 216, 216, 216, 218, 218, 218, 346, 346, 346, 491, 491, 491, 517, 517, 654], "highest_longitudinal_frequency_at_gamma_cm-1": 663, "frequencies_at_zone_boundary_cm-1": {"X": [-34, 67, 67, 115, 124, 124, 166, 166, 169, 171, 171, 174, 197, 197, 220, 364, 364, 396, 491, 491, 491, 518, 610, 636], "L": [94, 102, 103, 107, 108, 131, 163, 163, 168, 175, 202, 202, 245, 245, 272, 290, 290, 323, 496, 496, 524, 524, 648, 669]}, "dispersion_cm-1": {"(ζ, 0, 0)": {"ζ = 0": [-35, -34, -34, 0, 0, 0, 164, 164, 165, 216, 216, 216, 218, 218, 240, 346, 346, 350, 491, 491, 517, 517, 654, 663], "ζ = 1/4*": [-34, 28, 29, 34, 34, 81, 161, 161, 165, 210, 210, 217, 219, 220, 248, 325, 351, 351, 492, 492, 515, 518, 653, 664], "ζ = 1/2*": [-34, 51, 51, 85, 86, 138, 150, 151, 167, 202, 202, 214, 214, 218, 237, 308, 359, 359, 493, 493, 508, 520, 648, 656], "ζ = 3/4*": [-33, 62, 62, 123, 123, 141, 142, 149, 168, 177, 192, 192, 202, 202, 220, 362, 363, 363, 492, 492, 496, 519, 629, 641], "ζ = 1": [-34, 67, 67, 115, 124, 124, 166, 166, 169, 171, 171, 174, 197, 197, 220, 364, 364, 396, 491, 491, 491, 518, 610, 636]}, "(ζ, ζ, 0)": {"ζ = 0": [-35, -34, -34, 0, 0, 0, 164, 164, 165, 216, 216, 216, 218, 218, 240, 346, 346, 350, 491, 491, 517, 517, 654, 663], "ζ = 1/4*": [31, 32, 45, 53, 80, 92, 158, 158, 164, 205, 209, 216, 220, 223, 251, 321, 332, 356, 490, 493, 518, 522, 651, 665], "ζ = 1/2*": [71, 83, 90, 99, 111, 144, 148, 156, 164, 186, 198, 210, 214, 236, 258, 286, 313, 373, 493, 496, 513, 522, 645, 657], "ζ = 3/4*": [55, 92, 101, 117, 121, 130, 138, 159, 169, 171, 194, 196, 200, 200, 225, 336, 347, 388, 493, 493, 499, 519, 626, 642], "ζ = 1": [-34, 67, 67, 115, 124, 124, 166, 166, 169, 171, 171, 174, 197, 197, 220, 364, 364, 396, 491, 491, 491, 518, 610, 636]}, "(ζ, ζ, ζ)": {"ζ = 0": [-35, -34, -34, 0, 0, 0, 164, 164, 165, 216, 216, 216, 218, 218, 240, 346, 346, 350, 491, 491, 517, 517, 654, 663], "ζ = 1/8*": [-12, -9, -7, 45, 45, 53, 161, 163, 164, 213, 214, 214, 220, 220, 244, 341, 341, 347, 491, 491, 519, 519, 653, 664], "ζ = 1/4*": [52, 54, 55, 85, 85, 102, 153, 161, 161, 204, 209, 209, 225, 226, 254, 325, 325, 340, 492, 492, 522, 522, 651, 667], "ζ = 3/8*": [80, 84, 85, 108, 108, 140, 142, 161, 161, 192, 204, 204, 236, 236, 266, 304, 304, 329, 494, 494, 524, 524, 649, 668], "ζ = 1/2": [94, 102, 103, 107, 108, 131, 163, 163, 168, 175, 202, 202, 245, 245, 272, 290, 290, 323, 496, 496, 524, 524, 648, 669]}}, "density_of_states": {"bin_width_cm-1": 40, "percent_of_modes": [1, 6, 12, 11, 15, 14, 3, 4, 6, 3, 0, 0, 14, 3, 0, 2, 6], "percent_imaginary": 0.6}, "mean_frequency_cm-1": null, "zero_point_energy_meV_per_atom": null, "vibrational_entropy_J_per_K_mol_atoms": null, "isochoric_heat_capacity_J_per_K_mol_atoms": null}, "structure": {"cell": {"a": 8.139}, "sites": [["Sc", "4a", 0, 0, 0], ["Mo", "4b", 0.5, 0.5, 0.5], ["F", "24e", 0.2471, 0, 0]], "relaxed_in": "r²SCAN+U (U = 2.7 eV on Mo)", "starting_structure": "a calculated one, made by putting other elements into a structure from the Materials Project or the Crystallography Open Database and relaxing it with the learned potential PET-OMat"}, "ground_state": {"method": "r²SCAN+U", "program": "our DFT code", "energy_above_hull_meV_per_atom": 6, "magnetic_order": "antiferromagnetic"}, "notes_on_the_results": {"notes": ["There are imaginary modes at 3 of the 4 wavevectors that were calculated. The lowest calculated mode is 35i cm⁻¹ at Γ. It has 100% of its kinetic energy on F. F moves furthest. So the crystal would distort at 0 K, unless zero-point motion prevents it. Heat can make such a structure stable, which harmonic phonons can't show.", "The sums over the modes don't count as values, since they need every mode to be real. With every imaginary mode, which is 0.6% of all, taken as a real one of the same size, the sums over the zone give a mean frequency of 276 cm⁻¹, a zero-point energy of 51.3 meV per atom, and at 298 K an entropy of 26.0 and a heat capacity of 20.9 J/(K·mol of atoms). The lowest gap in the spectrum runs from 272 to 286 cm⁻¹.", "The forces are those of its calculated antiferromagnetic order at 0 K."]}, "run_times": {"this_property": ["Our DFT code, r²SCAN+U single point, 13 runs (16 atoms, 32 k-points, spin-polarised): 15 to 34 s each on 4 vCPUs (AMD EPYC), summing to 5.7 min.", "Our DFT code, r²SCAN+U single point, 12 runs (32 atoms, 16 k-points, spin-polarised): 13 to 17 s each on 16 vCPUs (AMD EPYC), summing to 3.1 min.", "Our DFT code, PBEsol+U single point, 2 runs (16 atoms, spin-polarised): 9 s (36 k-points) and 15 s (150 k-points) on 4 vCPUs (AMD EPYC).", "Our DFT code, PBEsol+U relaxation (16 atoms, 36 k-points, spin-polarised, 5 steps): 15 s on 4 vCPUs (AMD EPYC).", "Our DFT code, PBEsol+U single point with band energies, 2 runs (16 atoms, 150 k-points, spin-polarised): 14 s (bands at 46 k-points) and 16 s (bands at 66 k-points) on 16 vCPUs (AMD EPYC).", "Our DFT code, PBEsol+U single point with band energies (16 atoms, 150 k-points, bands at 18 k-points, spin-polarised): 21 s on 4 vCPUs (AMD EPYC).", "Our DFT code, PBEsol+U DFPT permittivity and Born charges with their ground state (16 atoms, 36 k-points, further k-points of its own for the field's response, spin-polarised): 18 s on 16 vCPUs (AMD EPYC).", "phonopy, phonon spectrum and thermal properties from given force constants (8 atoms): 3 s on 4 vCPUs (AMD EPYC).", "phonopy, phonon density of states from given force constants (8 atoms): 2 s on 4 vCPUs (AMD EPYC).", "phonopy, phonon dispersion from given force constants (8 atoms): 2 s on 4 vCPUs (AMD EPYC).", "Together these used 89 vCPU-minutes."]}}